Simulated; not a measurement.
{"series": "Grain boundaries in Rh (fcc): the misorientation of the (113) twin, on other planes through [1-10]", "what_changes": "the plane's inclination to (113)", "about": "These values are gathered from the members' own records, and the series may have further members that aren't given here. A pair of members is compared in the methods that have both. The methods disagree on it if two put it in opposite orders, each by more than any stated margin, and it's otherwise too close to tell if one is within that margin. Signs are counted likewise. A percentage is null where the mean size is within the margin. Agreement between methods doesn't show that they're right.", "quantities": [{"quantity": "the boundary's energy, in J/m²", "methods_and_checks": ["DFT at 0 K in the DFT code, on the lowest form that a search with potentials found, but for any that was set aside. r²SCAN relaxed it, and PBEsol and RPBE are single points, scaled to their own bulk volumes. The parted faces keep the boundary's repeat, with no larger reconstruction, and may keep part of the boundary. This sort missed its lab check, of clean boundaries in metals. The median of three of our higher-energy boundaries stood for a polycrystal. The energies were measured hot, and ours are at 0 K. Works of separation are unchecked."], "members": [{"member": "0.0°, Σ11 (113)[1-10] symmetric tilt boundary", "r²SCAN": 0.516, "PBEsol": 0.57, "RPBE": 0.465}, {"member": "43.3°, Σ11 (995)/(-3 -3 13)[1-10] asymmetric tilt boundary", "note": "Few or none of the search's random starts led straight to this form, so a lower one may well exist. With all its atoms free, the cleaved cell's thin grains or its second boundary changed, and r²SCAN's work of separation was 4.13 J/m². So the half of it around that boundary was held, which can leave the work a few per cent high. The grains are distorted even in their middles (an atom's neighbours lie up to 0.16 Å from their places), so the two boundaries interact. ", "r²SCAN": 1.104, "PBEsol": 1.219, "RPBE": 0.995}, {"member": "54.7°, Σ11 (441)/(-2-25)[1-10] asymmetric tilt boundary", "note": "Few or none of the search's random starts led straight to this form, so a lower one may well exist. With all its atoms free, the cleaved cell's thin grains or its second boundary changed, and r²SCAN's work of separation was 3.86 J/m². So the half of it around that boundary was held, which can leave the work a few per cent high. The grains are distorted even in their middles (an atom's neighbours lie up to 0.20 Å from their places), so the two boundaries interact. ", "r²SCAN": 1.182, "PBEsol": 1.301, "RPBE": 1.061}, {"member": "70.5°, Σ11 (77-1)/(-5-57)[1-10] asymmetric tilt boundary", "note": "With all its atoms free, the cleaved cell's thin grains or its second boundary changed, and r²SCAN's work of separation was 3.72 J/m². So the half of it around that boundary was held, which can leave the work a few per cent high.", "r²SCAN": 1.277, "PBEsol": 1.398, "RPBE": 1.143}, {"member": "90.0°, Σ11 (332)[1-10] symmetric tilt boundary", "r²SCAN": 1.194, "PBEsol": 1.312, "RPBE": 1.068}], "agreement": {"margin": 0.02, "all methods": {"on_each_member's_sign": {"agree": 5, "disagree": 0}, "on_each_pair's_order": {"agree": 9, "disagree": 0, "too_close_to_tell": 1}}, "PBEsol against r²SCAN": {"on_each_member's_sign": {"agree": 5, "disagree": 0}, "on_each_pair's_order": {"agree": 9, "disagree": 0, "too_close_to_tell": 1}, "mean_difference": 0.105, "mean_absolute_difference_as_percent_of_the_mean_size": 10.0, "mean_absolute_difference_in_changes_between_members_as_percent_of_their_mean_size": 8.6}, "RPBE against r²SCAN": {"on_each_member's_sign": {"agree": 5, "disagree": 0}, "on_each_pair's_order": {"agree": 9, "disagree": 0, "too_close_to_tell": 1}, "mean_difference": -0.108, "mean_absolute_difference_as_percent_of_the_mean_size": 10.3, "mean_absolute_difference_in_changes_between_members_as_percent_of_their_mean_size": 11.4}}}, {"quantity": "the work of separation, in J/m²", "methods_and_checks": ["DFT at 0 K in the DFT code, on the lowest form that a search with potentials found, but for any that was set aside. r²SCAN relaxed it, and PBEsol and RPBE are single points, scaled to their own bulk volumes. The parted faces keep the boundary's repeat, with no larger reconstruction, and may keep part of the boundary. This sort missed its lab check, of clean boundaries in metals. The median of three of our higher-energy boundaries stood for a polycrystal. The energies were measured hot, and ours are at 0 K. Works of separation are unchecked."], "members": [{"member": "0.0°, Σ11 (113)[1-10] symmetric tilt boundary", "r²SCAN": 4.86, "PBEsol": 5.26, "RPBE": 3.9}, {"member": "43.3°, Σ11 (995)/(-3 -3 13)[1-10] asymmetric tilt boundary", "note": "Few or none of the search's random starts led straight to this form, so a lower one may well exist. With all its atoms free, the cleaved cell's thin grains or its second boundary changed, and r²SCAN's work of separation was 4.13 J/m². So the half of it around that boundary was held, which can leave the work a few per cent high. The grains are distorted even in their middles (an atom's neighbours lie up to 0.16 Å from their places), so the two boundaries interact. ", "r²SCAN": 4.16, "PBEsol": 4.49, "RPBE": 3.28}, {"member": "54.7°, Σ11 (441)/(-2-25)[1-10] asymmetric tilt boundary", "note": "Few or none of the search's random starts led straight to this form, so a lower one may well exist. With all its atoms free, the cleaved cell's thin grains or its second boundary changed, and r²SCAN's work of separation was 3.86 J/m². So the half of it around that boundary was held, which can leave the work a few per cent high. The grains are distorted even in their middles (an atom's neighbours lie up to 0.20 Å from their places), so the two boundaries interact. ", "r²SCAN": 4.11, "PBEsol": 4.45, "RPBE": 3.23}, {"member": "70.5°, Σ11 (77-1)/(-5-57)[1-10] asymmetric tilt boundary", "note": "With all its atoms free, the cleaved cell's thin grains or its second boundary changed, and r²SCAN's work of separation was 3.72 J/m². So the half of it around that boundary was held, which can leave the work a few per cent high.", "r²SCAN": 3.82, "PBEsol": 4.15, "RPBE": 3.0}, {"member": "90.0°, Σ11 (332)[1-10] symmetric tilt boundary", "r²SCAN": 3.72, "PBEsol": 4.02, "RPBE": 2.9}], "agreement": {"margin": 0.04, "all methods": {"on_each_member's_sign": {"agree": 5, "disagree": 0}, "on_each_pair's_order": {"agree": 9, "disagree": 0, "too_close_to_tell": 1}}, "PBEsol against r²SCAN": {"on_each_member's_sign": {"agree": 5, "disagree": 0}, "on_each_pair's_order": {"agree": 9, "disagree": 0, "too_close_to_tell": 1}, "mean_difference": 0.34, "mean_absolute_difference_as_percent_of_the_mean_size": 8.2, "mean_absolute_difference_in_changes_between_members_as_percent_of_their_mean_size": 8.0}, "RPBE against r²SCAN": {"on_each_member's_sign": {"agree": 5, "disagree": 0}, "on_each_pair's_order": {"agree": 10, "disagree": 0}, "mean_difference": -0.872, "mean_absolute_difference_as_percent_of_the_mean_size": 21.1, "mean_absolute_difference_in_changes_between_members_as_percent_of_their_mean_size": 13.0}}}, {"quantity": "the excess volume, in Å³/Å²", "methods_and_checks": ["DFT at 0 K in the DFT code, on the lowest form that a search with potentials found, but for any that was set aside. r²SCAN relaxed it, and PBEsol and RPBE are single points, scaled to their own bulk volumes. The parted faces keep the boundary's repeat, with no larger reconstruction, and may keep part of the boundary. This sort missed its lab check, of clean boundaries in metals. The median of three of our higher-energy boundaries stood for a polycrystal. The energies were measured hot, and ours are at 0 K. Works of separation are unchecked."], "members": [{"member": "0.0°, Σ11 (113)[1-10] symmetric tilt boundary", "r²SCAN": 0.12}, {"member": "43.3°, Σ11 (995)/(-3 -3 13)[1-10] asymmetric tilt boundary", "note": "Few or none of the search's random starts led straight to this form, so a lower one may well exist. With all its atoms free, the cleaved cell's thin grains or its second boundary changed, and r²SCAN's work of separation was 4.13 J/m². So the half of it around that boundary was held, which can leave the work a few per cent high. The grains are distorted even in their middles (an atom's neighbours lie up to 0.16 Å from their places), so the two boundaries interact. ", "r²SCAN": 0.21}, {"member": "54.7°, Σ11 (441)/(-2-25)[1-10] asymmetric tilt boundary", "note": "Few or none of the search's random starts led straight to this form, so a lower one may well exist. With all its atoms free, the cleaved cell's thin grains or its second boundary changed, and r²SCAN's work of separation was 3.86 J/m². So the half of it around that boundary was held, which can leave the work a few per cent high. The grains are distorted even in their middles (an atom's neighbours lie up to 0.20 Å from their places), so the two boundaries interact. ", "r²SCAN": 0.22}, {"member": "70.5°, Σ11 (77-1)/(-5-57)[1-10] asymmetric tilt boundary", "note": "With all its atoms free, the cleaved cell's thin grains or its second boundary changed, and r²SCAN's work of separation was 3.72 J/m². So the half of it around that boundary was held, which can leave the work a few per cent high.", "r²SCAN": 0.26}, {"member": "90.0°, Σ11 (332)[1-10] symmetric tilt boundary", "r²SCAN": 0.24}]}]}